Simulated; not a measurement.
{"formula": "Sc5Ru4Ir", "space_group": "P4/mmm", "property": "Mössbauer parameters", "of": {"nucleus": "193Ir"}, "method": {"name": "r²SCAN", "program": "dft", "known_error": "These runs use's own PAW data, which differ from the ground state's."}, "notes": ["Spin–orbit coupling is left out, which can move the gradients at and beside Ir. In our tests it moved some heavy elements' by next to nothing, and Bi's in Bi₂Se₃ by over half."], "structure": {"cell": {"a": 3.194, "c": 15.986}, "sites": [["Sc", "1a", 0, 0, 0], ["Sc", "2g", 0, 0, 0.1993], ["Sc", "2g", 0, 0, 0.3979], ["Ru", "2h", 0.5, 0.5, 0.1002], ["Ru", "2h", 0.5, 0.5, 0.3], ["Ir", "1d", 0.5, 0.5, 0.5]], "relaxed_in": "r²SCAN", "starting_structure": "a calculated one from the Alexandria database"}, "values": {"sites": {"Ir": {"isomer_shift_mm_per_s": 1.14, "quadrupole_splitting_mm_per_s": -0.3, "Vzz_1e21_V_per_m2": -1.96, "asymmetry": 0, "Vzz_axis": "along c"}}}, "ground_state": {"method": "r²SCAN", "program": "dft", "energy_above_hull_meV_per_atom": 10, "magnetic_order": "none"}, "notes_on_the_results": {"notes": ["The parameters are for atoms at rest. Velocities are for the γ ray of 73 keV. The splitting has the sign of eQVzz, for the ground level's tabulated quadrupole moment Q of +751 mb (Stone, IAEA, INDC(NDS)-0833, 2021).", "At Ir, a coarser mesh of k-points changes the quadrupole splitting by 0.04 mm/s.", "By Löwdin's projections in the DFT code, Ir's d orbitals hold 8.14 electrons, and dxy + dx²−y² − (dxz + dyz)/2 − dz² is −0.03, with z along the axis of Vzz. These counts move charge from anions to cations, so they compare only between sites with like neighbours, and to about 0.03 electron. A positive imbalance makes Vzz more positive, but uneven p orbitals, which aren't counted, often outweigh it.", "The isomer shift is against Ir metal, from the density at the nucleus by a straight line that is fitted to the measured shifts of 7 sites. So few sites make the known error itself unsure, and five of them are complex ions, which we calculated in salts of our own choice."]}, "run_times": {"this_property": ["r²SCAN single point with electric field gradients (10 atoms, 2,592 k-points): 2.7 min on 4 vCPUs (Intel Xeon).", "r²SCAN single point with electric field gradients on a coarser k-mesh as a check (10 atoms, 1,176 k-points): 74 s on 4 vCPUs (Intel Xeon).", "r²SCAN single point (10 atoms, 512 k-points): 12 s on 4 vCPUs (AMD EPYC).", "Together these used 16 vCPU-minutes."]}}